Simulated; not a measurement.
{"formula": "Y2RuPtC", "space_group": "P4/mmm", "property": "Bader charges", "method": {"name": "r²SCAN, with Bader's analysis of the density", "program": "our DFT code", "known_error": "In our tests on over 100 crystals, our DFT code's and VASP's mean charges of an element differed by 0.01 e in the median, and by about 0.3 e at most, in perchlorates, where our DFT code's match a calculation with all the electrons."}, "notes": ["A Bader charge is not an oxidation state: in a salt it's usually smaller, and in an alloy it also counts how the atoms share the space.", "Our own script averages the atoms' charges, and gives any maximum of the density on a bond between two like atoms of a non-metal or metalloid to those atoms.", "Electrons between the atoms, as in an electride, count as an atom's unless the density has a maximum there.", "The values leave out spin–orbit coupling."], "caution": "The crystal's structure or ground state is in some doubt; see the notes after the results.", "structure": {"cell": {"a": 4.92, "c": 3.823}, "sites": [["Y", "2e", 0, 0.5, 0.5], ["Ru", "1a", 0, 0, 0], ["Pt", "1c", 0.5, 0.5, 0], ["C", "1b", 0, 0, 0.5]], "relaxed_in": "r²SCAN", "starting_structure": "a calculated one from the Alexandria database"}, "values": {"mean_charges_e": {"Y": 1.81, "Ru": -0.3, "Pt": -1.75, "C": -1.57}, "mean_basin_volumes_Å3": {"Y": 14.4, "Ru": 20.8, "Pt": 30.9, "C": 12.1}}, "ground_state": {"method": "r²SCAN", "program": "our DFT code", "energy_above_hull_meV_per_atom": 95, "magnetic_order": "antiferromagnetic", "kind_of_order_is_decided_in_this_method": false}, "notes_on_the_results": {"notes": ["The remaining notes are on the crystal's structure and ground state.", "The magnetic order is undecided, since the lowest states are too close to rank with confidence. Only some starts reach its moments, and DFT often gives such a metal moments that the real one lacks, so this one's may not be real."]}, "run_times": {"this_property": ["Our DFT code, r²SCAN single point with Bader charges (10 atoms, 450 k-points, spin-polarised): 67 s on 4 vCPUs (Intel Xeon)."]}}